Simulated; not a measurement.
{"formula": "Cs3Rb3MgF8", "space_group": "R-3m", "property": "Bader charges", "method": {"name": "r²SCAN, with Bader's analysis of the density", "program": "our DFT code", "known_error": "In our tests on over 100 crystals, our DFT code's and VASP's mean charges of an element differed by 0.01 e in the median, and by about 0.3 e at most, in perchlorates, where our DFT code's match a calculation with all the electrons."}, "notes": ["A Bader charge is not an oxidation state: in a salt it's usually smaller, and in an alloy it also counts how the atoms share the space.", "Our own script averages the atoms' charges, and gives any maximum of the density on a bond between two like atoms of a non-metal or metalloid to those atoms.", "The remaining notes are on the crystal's structure and ground state.", "The gap of a halide in r²SCAN is typically 25 to 35% too narrow, by our tests."], "values": {"mean_charges_e": {"Cs": 0.9, "Rb": 0.89, "Mg": 1.8, "F": -0.89}, "mean_basin_volumes_Å3": {"Cs": 34.1, "Rb": 26.0, "Mg": 4.8, "F": 17.1}}, "structure": {"cell": {"a": 7.857, "c": 19.992}, "sites": [["Cs", "9d", 0.5, 0, 0.5], ["Rb", "9e", 0.5, 0, 0], ["Mg", "3a", 0, 0, 0], ["F", "6c", 0, 0, 0.2568], ["F", "18h", 0.1244, 0.8756, 0.0586]], "relaxed_in": "r²SCAN", "starting_structure": "a calculated one from the Alexandria database"}, "ground_state": {"method": "r²SCAN", "program": "our DFT code", "energy_above_hull_meV_per_atom": 59, "magnetic_order": "none"}, "notes_on_the_results": {"notes": ["The basins leave out 10% of the cell, where the density is under 0.001 electrons per bohr³."]}, "run_times": {"this_property": ["Our DFT code, r²SCAN single point with Bader charges (15 atoms, 5×5×5 k-mesh): 35 s on 4 vCPUs (Intel Xeon)."]}}